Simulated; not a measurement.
{"formula": "Cs6Au4H", "space_group": "P4/mnc", "property": "Bader charges", "method": {"name": "r²SCAN, with Bader's analysis of the density", "program": "our DFT code", "known_error": "In our tests on over 100 crystals, our DFT code's and VASP's mean charges of an element differed by 0.01 e in the median, and by about 0.3 e at most, in perchlorates, where our DFT code's match a calculation with all the electrons."}, "notes": ["A Bader charge is not an oxidation state: in a salt it's usually smaller, and in an alloy it also counts how the atoms share the space.", "Our own script averages the atoms' charges, and gives any maximum of the density on a bond between two like atoms of a non-metal or metalloid to those atoms.", "Electrons between the atoms, as in an electride, count as an atom's unless the density has a maximum there.", "The values leave out spin–orbit coupling."], "values": {"mean_charges_e": {"Cs": 0.71, "Au": -0.87, "H": -0.73}, "mean_basin_volumes_Å3": {"Cs": 41.8, "Au": 45.6, "H": 16.6}}, "structure": {"cell": {"a": 9.203, "c": 10.624}, "sites": [["Cs", "4e", 0, 0, 0.2694], ["Cs", "8h", 0.144, 0.3096, 0], ["Au", "8g", 0.1114, 0.6114, 0.25], ["H", "2a", 0, 0, 0]], "relaxed_in": "r²SCAN", "starting_structure": "a calculated one from the Alexandria database"}, "ground_state": {"method": "r²SCAN", "program": "our DFT code", "energy_above_hull_meV_per_atom": 8, "magnetic_order": "none"}, "notes_on_the_results": {"notes": ["The remaining notes are on the crystal's structure and ground state.", "The ground state's Fermi level lies about 0.5 eV above a gap of about 1.5 eV, with 2 electrons between them for every 22 atoms."]}, "run_times": {"this_property": ["Our DFT code, r²SCAN single point with Bader charges (22 atoms, 96 k-points): 25 s on 16 vCPUs (Intel Xeon)."]}}